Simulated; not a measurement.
{"formula": "LaYMg2", "space_group": "P4/mmm", "property": "magnetic ground state among collinear orders", "method": {"name": "r²SCAN", "program": "dft", "known_error": "On metals with no moment on V to Ni or in an f shell in our tests, it told rightly whether a magnet has a net moment or is an antiferromagnet in 4 of 7, gave moments to 7 of 18 that have no magnetic order, and made weak magnets' moments several times too large. Its competing phases and elements may have used any of our builds. Put on one zero, their energies agreed within 0.13 meV per atom in nine of ten, but about one magnetic run in fifty ended in another state."}, "notes": ["The moments are spins alone, and a site's is that within a sphere whose radius is about 0.4 of its atom's shortest bond."], "caution": "Some of these results are doubtful; see the notes after them.", "values": {"magnetic_order": "antiferromagnetic", "kind_of_order_is_decided_in_this_method": true, "net_moment_μB_per_formula_unit": 0.0, "site_moments_μB": {"La": [0.16, -0.16]}, "list_of_orders": [{"order": "the ground state's order (spins opposed in all of the La–La pairs at 5.51 Å)", "energy_meV_per_magnetic_atom": -6.0}, {"order": "no moments", "energy_meV_per_magnetic_atom": 0}]}, "structure": {"cell": {"a": 5.507, "c": 3.882}, "sites": [["La", "1a", 0, 0, 0], ["Y", "1c", 0.5, 0.5, 0], ["Mg", "2e", 0, 0.5, 0.5]], "relaxed_in": "r²SCAN", "starting_structure": "a calculated one from the Alexandria database"}, "ground_state": {"method": "r²SCAN", "program": "dft", "energy_above_hull_meV_per_atom": 14}, "notes_on_the_results": {"notes": ["By their coarse meshes of k-points, the list's energies can be several meV off.", "Another structure of this formula, one from the Materials Project in space group Fm-3m, lies 12 meV per atom below the crystal.", "Spins are parallel out to 3.88 Å, and opposed in all of the La–La pairs at 5.51 Å and in all at 6.74 Å. The spins form alternating (110) layers, 3.9 Å apart. Only some starts reach its moments, and DFT often gives such a metal moments that the real one lacks, so this one's may not be real.", "This is the lowest state found from eight collinear starts. The list's distances and energies, per La, are from rougher runs with fewer k-points, on the structure relaxed from parallel spins. With the full k-points, and relaxed only where that promised a gain, this state lies 6.7 meV per La below the state without moments. Relaxing this order promised next to no gain, so its structure is the one to which the parallel start relaxed."]}}